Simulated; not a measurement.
{"formula": "LaPdSiN", "space_group": "P4/nmm", "property": "orbital make-up of the electronic states", "method": {"name": "r²SCAN, with Löwdin's projections of the states", "program": "our DFT code", "known_error": "In our tests on 61 crystals, our DFT code and VASP agreed within 0.05 eV on a centre and 1 point on a share nine times in ten, but another choice of orbitals often changes a share by 10 to 60% of itself, and typically moves a centre by 0.1 eV, or by 0.3 for an early metal's d and 0.7 for a metal's p."}, "notes": ["Our DFT code projects the states on free atoms' orbitals, made orthogonal by Löwdin's method, and our own script averages over energy, so counts and shares are approximate.", "A shell's centre is the mean energy of the middle 80% of its filled states, over all its element's atoms, and its marks are the means around their 10% and 90% points. Its count includes its share of the bonds, so a formally empty shell has one too.", "What a shell has below the lowest energy that is counted, as in the 2s bands of N, O and F, is left out, so its count can be short.", "Energies are from the Fermi level, and states are counted down to −12 eV. A shell may have gaps between its marks, so its centre is a mean and needn't be a level. Weight in a distant band can pull a mark far out, and the centre too.", "Densities of states are of both spins, and are converged to about 5%, except beside narrow peaks and in dips. Those at the Fermi level are averaged over about 0.1 eV, so beside a steep edge they take in its tail.", "The rest of the states lies in shells that aren't named, such as most elements' outer s, or in no orbital, as between the atoms. Most metals' empty p shells aren't projected on, so their neighbours' counts and shares take in part of that weight.", "The d shell of La is wide enough to take in part of the neighbours' states, so its weight in the filled states and at the Fermi level can be too high.", "The f shell of La is empty in the free atom, so its count is mixed in from other states, and its weight in the filled states and at the Fermi level depends much on the projection."], "structure": {"origin_choice": 2, "cell": {"a": 3.962, "c": 8.529}, "sites": [["La", "2c", 0.25, 0.25, 0.3468], ["Pd", "2a", 0.75, 0.25, 0], ["Si", "2c", 0.25, 0.25, 0.8361], ["N", "2c", 0.25, 0.25, 0.6316]], "relaxed_in": "r²SCAN", "starting_structure": "a calculated one from the Alexandria database"}, "values": {"filled_shells": {"La 5d": {"electrons_per_atom": 1.7, "centre_eV": -3.17, "lower_mark_eV": -6.3, "upper_mark_eV": -0.4}, "La 4f": {"electrons_per_atom": 0.2, "centre_eV": -2.56, "lower_mark_eV": -5.5, "upper_mark_eV": -0.2}, "Pd 4d": {"electrons_per_atom": 9.2, "centre_eV": -4.22, "lower_mark_eV": -6.2, "upper_mark_eV": -2.5}, "Si 3p": {"electrons_per_atom": 2.3, "centre_eV": -4.19, "lower_mark_eV": -6.9, "upper_mark_eV": -0.7}, "N 2p": {"electrons_per_atom": 4.1, "centre_eV": -4.01, "lower_mark_eV": -5.7, "upper_mark_eV": -2.4}}, "states_at_the_fermi_level_per_eV_per_atom": 0.41, "mean_states_per_eV_per_atom_in_ranges_from_the_fermi_level": {"−1.5 to 0 eV": 0.32, "−0.3 to 0 eV": 0.37, "0 to 0.3 eV": 0.39, "0 to 1.5 eV": 0.31}, "shares_at_the_fermi_level_percent": {"La 5d": 28, "Pd 4d": 25, "Si 3p": 23, "N 2p": 8, "La 4f": 7, "the rest": 9}, "states_at_the_fermi_level_per_eV_per_atom_of_its_element": {"La 5d": 0.46, "La 4f": 0.11, "Pd 4d": 0.4, "Si 3p": 0.38, "N 2p": 0.13}}, "ground_state": {"method": "r²SCAN", "program": "our DFT code", "energy_above_hull_meV_per_atom": 0, "magnetic_order": "none"}, "notes_on_the_results": {"notes": ["Within 1.5 eV of the Fermi level the density of states, per eV and atom and averaged over about 0.1 eV, is highest (0.41) at the Fermi level. Within 1.5 eV of the Fermi level it is lowest (0.23) at +1.05 eV."]}, "run_times": {"this_property": ["Our DFT code, r²SCAN single point with density of states (8 atoms, 324 k-points, 2,312-point k-mesh for the density of states): 11 s on 16 vCPUs (AMD EPYC)."]}}